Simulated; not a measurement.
{"formula": "Y6Pd2Al", "space_group": "Immm", "property": "relaxed structure and formation energy", "method": {"name": "r²SCAN", "program": "dft", "known_error": "On alloys and other crystals with few anions or none in our tests, it missed measured formation enthalpies by 0.05 eV per atom and volumes by 1.5% on average. Its competing phases and elements may have used any of our builds. Put on one zero, their energies agreed within 0.13 meV per atom in nine of ten, but about one magnetic run in fifty ended in another state."}, "notes": ["A learned potential took the relaxation's first steps, and DFT finished it. No distortion of lower symmetry was looked for, except any that an order of spins or orbitals brings, so the crystal may be unstable against one.", "The hull is built from a list of measured and predicted phases of these elements, in the same method. Most of those were relaxed by a learned potential and then loosely by DFT, which in a few left the potential's cell as it was.", "In our tests the cohesive energies of 22 transition metals missed by 0.4 eV per atom on average, and a compound carries its elements' errors in proportion.", "The states at the Fermi level are averaged over about 0.1 eV.", "A label such as Y1 counts that element's sites, in the structure's order.", "The formation energy is relative to hcp Y (ferromagnetic in r²SCAN, unlike the real metal; the moments lower that metal by about 40 meV per Y atom), fcc Pd (ferromagnetic in r²SCAN, unlike the real metal; the moments lower that metal by about 10 meV per Pd atom) and fcc Al.", "Our list of phases has no other structure of this formula, so none was compared."], "values": {"formation_energy_eV_per_atom": -0.535, "energy_above_hull_meV_per_atom": 4, "cohesive_energy_eV_per_atom": 4.59, "band_gap_eV": 0.0, "states_at_fermi_level_per_eV_per_atom": 0.72, "unenhanced_sommerfeld_coefficient_mJ_per_K2_per_mol_of_atoms": 1.7, "density_g_per_cm3": 5.39, "volume_Å3_per_atom": 26.46, "magnetic_order": "none", "dimensions_of_bonding": 3, "is_polar": false, "nearest_neighbours_Å": {"Pd–Pd": 2.75, "Y–Pd": 2.76, "Y–Al": 3.09}, "neighbours": {"Y1": "2 Pd at 2.83 and 3.28 Å, 2 Al at 3.09 and 3.31 Å and 8 Y (2 at 3.54, 4 at 3.60 and 2 at 3.65 Å)", "Y2": "3 Pd (1 at 2.76 and 2 at 3.01 Å), 1 Al at 3.34 Å and 10 Y at 3.52 to 3.82 Å", "Y3": "3 Pd (2 at 3.01 and 1 at 3.14 Å), 2 Al at 3.23 and 3.72 Å and 9 Y at 3.52 to 3.82 Å", "Pd1": "8 Y (2 at 2.83, 4 at 3.01 and 2 at 3.14 Å), 1 Pd at 3.11 Å and 1 Al at 3.33 Å", "Pd2": "1 Pd at 2.75 Å and 8 Y (2 at 2.76, 4 at 3.01 and 2 at 3.28 Å)", "Al1": "12 Y (4 at 3.31, 4 at 3.34 and 4 at 3.72 Å) [icosahedron]", "Al2": "8 Y (4 at 3.09 and 4 at 3.23 Å) and 2 Pd at 3.33 Å"}, "lowest_mixture_of_other_formulas": [{"formula": "Y4PdAl", "space_group": "F-43m", "share_of_atoms": 0.667, "formation_energy_eV_per_atom": -0.494, "structure_is_by_analogy": true}, {"formula": "Y3Pd", "space_group": "Pnma", "share_of_atoms": 0.222, "formation_energy_eV_per_atom": -0.481, "structure_is_from": "the Materials Project"}, {"formula": "YPd", "space_group": "Cmcm", "share_of_atoms": 0.111, "formation_energy_eV_per_atom": -0.921, "structure_is_from": "the Materials Project"}], "energy_above_that_mixture_meV_per_atom": 4}, "structure": {"cell": {"a": 9.456, "b": 9.77, "c": 10.311}, "sites": [["Y", "8l", 0, 0.3063, 0.2364], ["Y", "8m", 0.1996, 0, 0.1708], ["Y", "8n", 0.2871, 0.3201, 0], ["Pd", "4g", 0, 0.1594, 0], ["Pd", "4i", 0, 0, 0.3667], ["Al", "2b", 0, 0.5, 0.5], ["Al", "2d", 0.5, 0, 0.5]], "relaxed_in": "r²SCAN", "before_relaxation": {"source": "a calculated one from the Alexandria database", "space_group": "Immm", "cell": {"a": 9.483, "b": 9.711, "c": 10.36}, "sites": [["Y", "8l", 0, 0.3067, 0.2386], ["Y", "8m", 0.2018, 0, 0.1713], ["Y", "8n", 0.2847, 0.3194, 0], ["Pd", "4g", 0, 0.1596, 0], ["Pd", "4i", 0, 0, 0.3673], ["Al", "2b", 0, 0.5, 0.5], ["Al", "2d", 0.5, 0, 0.5]]}}, "notes_on_the_results": {"notes": ["The relaxed crystal is itself among the listed phases, one from Alexandria.", "No lower state came from starting with parallel or opposed spins."]}, "run_times": {"relaxation_and_ground_state": ["The learned potential PET-MAD, first guess at the structure, which DFT may not use (18 atoms): 14 s on 4 vCPUs (AMD EPYC).", "r²SCAN single point, 2 runs (18 atoms): 16 s (4×4×4 k-mesh, light settings) and 54 s (3×3×3 k-mesh, spin-polarised) on 4 vCPUs (Intel Xeon).", "r²SCAN single point, 10 runs (18 atoms): from 13 s to 37 s (both of those: 4×4×4 k-mesh, spin-polarised, light settings) on 16 vCPUs, summing to 3.5 min.", "r²SCAN relaxation (18 atoms, 96 k-points, 5 steps): 16 s on 16 vCPUs (AMD EPYC).", "r²SCAN single point with band energies (18 atoms, 96 k-points, bands at 107 k-points): 27 s on 16 vCPUs (AMD EPYC).", "Together these used 72 vCPU-minutes."]}}